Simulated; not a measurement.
{"formula": "LaAuGaAl2", "space_group": "Imm2", "property": "plasma frequency and Fermi velocity", "method": {"name": "r²SCAN", "program": "The DFT code and BoltzTraP2 26.3.1", "known_error": "In our tests on 28 metals, its plasma frequencies missed the measured ones by 13% in the median and were mostly too high, most of all in the magnets Fe and FeSn, at 1.7 and 2.6 times the measured."}, "notes": ["BoltzTraP2 interpolated the bands from 322 irreducible k-points. The sums over the Fermi surface are at 300 K, without spin–orbit coupling. The plasma frequency is Drude's, unscreened. All electrons are taken to have one mean free path λ, which isn't calculated. Correlations that make electrons heavier are left out."], "structure": {"cell": {"a": 4.352, "b": 4.399, "c": 10.818}, "sites": [["La", "2a", 0, 0, 0], ["Au", "2a", 0, 0, 0.3648], ["Ga", "2b", 0, 0.5, 0.236], ["Al", "2a", 0, 0, 0.5951], ["Al", "2b", 0, 0.5, 0.7418]], "relaxed_in": "r²SCAN", "starting_structure": "a calculated one from the Alexandria database"}, "values": {"plasma_frequency_eV": 4.2, "rms_fermi_velocity_1e5_m_per_s": 7.63, "resistivity_times_mean_free_path_1e-16_ohm_m2": 22.4, "lowest_plasma_frequency_eV": 3.97, "highest_plasma_frequency_eV": 4.41, "resistivity_times_mean_free_path_along_best_axis_1e-16_ohm_m2": 20.7, "resistivity_times_mean_free_path_along_worst_axis_1e-16_ohm_m2": 23.6}, "ground_state": {"method": "r²SCAN", "program": "dft", "energy_above_hull_meV_per_atom": 31, "magnetic_order": "none"}, "notes_on_the_results": {"notes": ["The plasma frequency is 4.41 eV along a, 4.21 along b and 3.97 along c, with a root mean square of 4.20. On their own k-mesh, these sums have 0.24 states per eV and atom at the Fermi level.", "The resistivity times λ is 20.7 × 10⁻¹⁶ Ω m² along a, 23.1 along b and 23.6 along c, with a harmonic mean of 22.4."]}, "run_times": {"this_property": ["r²SCAN single point with band energies, 3 runs (5 atoms, 480 k-points): from 18 s (bands at 152 k-points) to 24 s (bands at 320 k-points) on 4 vCPUs (AMD EPYC), summing to 64 s.", "BoltzTraP2, band interpolation and Boltzmann transport, 2 runs (5 atoms, 4 bands): 8 s (152 irreducible k-points) and 8 s (322 irreducible k-points) on 4 vCPUs (AMD EPYC).", "Together these used 5.3 vCPU-minutes."]}}